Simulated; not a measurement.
{"formula": "SbAsTeSe2", "space_group": "R3m", "property": "point defect", "of": {"defect": "Te vacancy"}, "method": {"name": "HSE06 supercell at one k-point, with the atoms held where r²SCAN+rVV10 left them after a search in PBEsol, and corrected for its size", "program": "VASP 6.6.1, with our DFT code for the band gap and the permittivities, and pydefect 0.10.1 for the correction", "known_error": "Seven anion vacancies' levels were 0.5 eV from measured ones on average."}, "notes": ["A shallow level's depth isn't the hybrid's own, since the model takes its mass and permittivity from the study in r²SCAN.", "The remaining notes are on the crystal's structure and ground state.", "The ground state's two gaps alone don't show whether spin–orbit coupling has inverted the bands.", "Without spin–orbit coupling, a narrow gap in r²SCAN+rVV10 of a compound of Sb, Te, Hg or Tl can be too wide as well as too narrow.", "With spin–orbit coupling a gap in r²SCAN+rVV10 is usually too narrow, unless the bands are inverted, so it needn't be nearer the real one than the gap without."], "caution": "Some of these results are doubtful; see the notes after them.", "structure": {"cell": {"a": 3.994, "c": 29.117}, "sites": [["Sb", "3a", 0, 0, 0], ["As", "3a", 0, 0, 0.2115], ["Te", "3a", 0, 0, 0.8235], ["Se", "3a", 0, 0, 0.3875], ["Se", "3a", 0, 0, 0.6035]], "relaxed_in": "r²SCAN+rVV10", "starting_structure": "a calculated one, made by putting other elements into a structure from the Materials Project or the Crystallography Open Database and relaxing it with the learned potential PET-OMat"}, "values": {"host_band_gap_eV": 0.48, "stable_charges": [2, 1, 0], "further_charges_may_be_stable": true, "transition_levels": [{"charges": "+2/+1", "above_valence_band_eV": 0.48, "below_conduction_band_eV": 0.0, "kind": "shallow donor"}, {"charges": "+1/0", "above_valence_band_eV": 0.48, "below_conduction_band_eV": 0.0, "kind": "shallow donor"}]}, "ground_state": {"method": "r²SCAN+rVV10", "program": "our DFT code", "energy_above_hull_meV_per_atom": 6, "magnetic_order": "none"}, "notes_on_the_results": {"notes": ["Charges from +2 to 0 were calculated, in a supercell of 50 atoms whose images lie 10.6 Å apart. There, at one mean-value k-point, away from Γ, VASP relaxed seven defect structures with PBEsol, and then, with r²SCAN+rVV10, the best at each charge that the defect held. A relaxation stops, often at its first step in the second functional, once it is predicted to gain under 4 meV more in the first or 8 meV in the second, and that gain is counted. One that runs out of steps may have up to 50 meV left. The size correction (after Kumagai and Oba) uses a static permittivity of 20 to over 200 by axis, from our DFT code's perturbation theory with r²SCAN. That functional gives this crystal a direct gap of only 0.30 eV, so the permittivity is a rough one, from a coarse k-mesh that avoids the points of high symmetry.", "VASP then ran HSE06 on two of the defect's structures and on the perfect cell, with the atoms held. Those are the states that were stable in r²SCAN or might become so, and the hybrid hasn't tested any other charge. The valence-band top is the perfect cell's highest level, moved by r²SCAN's step from its k-point to the true top, and the gap of 0.5 eV is HSE06's by our DFT code. These values leave out spin–orbit coupling, which narrows the ground state's gap by 0.13 eV.", "As the Fermi level rises through the gap, the defect's charge goes from +2 to +1, then 0. (+2/+1) is shallow: no deeper state of its electron was found, and a hydrogen-like model with a calculated band mass of 0.14 free-electron masses binds it by under 0.01 eV. (+1/0) is shallow: no deeper state of its electron was found, and a hydrogen-like model with a calculated band mass of 0.14 free-electron masses binds it by under 0.01 eV. No negative state was found to be stable in the gap.", "Counting from the valence-band top, the study from r²SCAN+rVV10's energies, in the same gap, has (+2/0) at 0.40 eV.", "At a charge of +2, its 3 nearest As (at first 2.80 Å away) move about 0.3 Å outwards.", "No run was made at a negative charge, since the search stops where PBEsol shows no level of the defect's own for more electrons, so such a state isn't ruled out."]}, "run_times": {"this_property": ["Our DFT code, r²SCAN single point, 2 runs (5 atoms): 6 s (100 k-points) and 8 s (392 k-points) on 4 vCPUs (AMD EPYC).", "Our DFT code, r²SCAN single point with band energies, 3 runs (5 atoms, 200 k-points): from 6 s (bands at 3 k-points) to 18 s (bands at 104 k-points) on 4 vCPUs (AMD EPYC), summing to 32 s.", "Our DFT code, HSE06 single point with band energies (5 atoms, 121 k-points, bands at 6 k-points): 71 s on 16 vCPUs (Intel Xeon).", "Our DFT code, r²SCAN single point with band energies (5 atoms, 169 k-points, bands at 4 k-points): 5 s on 4 vCPUs (AMD EPYC 9R45).", "Our DFT code, r²SCAN DFPT permittivity and Born charges with their ground state (5 atoms, 100 k-points): 3.9 min on 4 vCPUs (AMD EPYC 9R45).", "Our DFT code, r²SCAN DFPT Γ-point phonons with their ground state (5 atoms, 100 k-points): 17 min on 4 vCPUs (Intel Xeon Platinum 8375C).", "pydefect, finite-size charge corrections, 6 runs: 2 to 3 s each on 4 vCPUs (AMD EPYC), summing to 15 s.", "Its runs, timed or not, include those on the perfect crystal, and the semilocal search for the defect's structures."]}}